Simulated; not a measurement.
{"formula": "YAl3N4", "space_group": "Cm", "property": "point defect", "of": {"defect": "interstitial N"}, "method": {"name": "HSE06 supercell at one k-point, with the atoms relaxed from where r²SCAN left them after a search in PBEsol, and corrected for its size, with r²SCAN's changes of energy in a larger supercell of 144 atoms", "program": "VASP 6.6.1, with our DFT code for the band gap and the permittivities, and pydefect 0.10.1 for the correction", "known_error": "This sort of defect wasn't checked systematically, but donors' levels deeper than 0.1 eV were 0.3 eV from measured ones on average, and anion vacancies' 0.5 eV; those tests had no larger supercell and no relaxation in the hybrid."}, "notes": ["Charges from +3 to −3 were calculated, in a supercell of 72 atoms whose images lie 9.8 Å apart. There, at one mean-value k-point, away from Γ, VASP relaxed 74 defect structures with PBEsol, and then, with r²SCAN, the best at each charge that the defect held. A relaxation stops, often at its first step in the second functional, once it is predicted to gain under 4 meV more in the first or 8 meV in the second, and that gain is counted. One that runs out of steps may have up to 50 meV left. The size correction (after Kumagai and Oba) uses a static permittivity of 9.6 to 11.5 by axis.", "Each charge's spin was chosen in PBEsol, at a k-point that splits degenerate levels, so a higher one may be the true one. Only its likeliest places were calculated, so a lower one may have been missed. Only the nearest neighbours are listed, so longer bonds may be left out.", "The remaining notes are on the crystal's structure and ground state.", "The gap in r²SCAN is typically 20 to 30% too narrow, by our tests."], "caution": "Some of these results are doubtful; see the notes after them.", "structure": {"cell": {"a": 11.845, "b": 3.27, "c": 5.734, "beta": 118.32}, "sites": [["Y", "2a", 0, 0, 0], ["Al", "2a", 0.236, 0, 0.8851], ["Al", "2a", 0.4981, 0, 0.4855], ["Al", "2a", 0.7509, 0, 0.4139], ["N", "2a", 0.0531, 0, 0.6809], ["N", "2a", 0.3038, 0, 0.2897], ["N", "2a", 0.5733, 0, 0.2668], ["N", "2a", 0.7878, 0, 0.784]], "relaxed_in": "r²SCAN", "starting_structure": "an ordered model of a disordered alloy, made by putting other elements into a structure from the Materials Project or the Crystallography Open Database and relaxing it with the learned potential PET-OMat"}, "values": {"host_band_gap_eV": 3.74, "stable_charges": null, "transition_levels": [{"charges": "+3/+2", "above_valence_band_eV": 0.67, "below_conduction_band_eV": 3.07}, {"charges": "+2/0", "above_valence_band_eV": null, "below_conduction_band_eV": null}, {"charges": "0/-1", "above_valence_band_eV": 1.97, "below_conduction_band_eV": 1.77}, {"charges": "-1/-3", "above_valence_band_eV": 3.53, "below_conduction_band_eV": 0.21}], "capture_of_a_carrier": {"charge_before": -1, "captures": "hole", "zero_phonon_line_eV": 1.97, "relaxation_energy_eV": 0.97, "mean_phonon_energy_meV": 82, "huang_rhys_factor": 11.8, "classical_barrier_to_nonradiative_capture_eV": 0.26, "emission_peak_if_radiative_eV": 1.0, "emission_width_at_300_K_eV": 0.69}}, "ground_state": {"method": "r²SCAN", "program": "our DFT code", "energy_above_hull_meV_per_atom": 276, "magnetic_order": "none"}, "notes_on_the_results": {"notes": ["VASP then relaxed the perfect cell and seven of the defect's structures in HSE06, on the same lattice. The perfect cell's atoms moved by up to 0.01 Å, which gained 0.02 eV, and the defect's structures were given the same moves beforehand. The valence-band top is the perfect cell's highest level, moved by r²SCAN's step from its k-point to the true top. The gap of 3.74 eV is HSE06's by our DFT code on r²SCAN's structure, plus the 0.03 eV by which relaxing widened it at the cell's k-point.", "The study in r²SCAN has these doubts. The closed shell at a charge of +1 came out unstable beside a stable open one, from whose structure it wasn't started. So a lower form or spin of it may have been missed, and its energy and levels aren't settled. That charge may be the lowest in mid-gap, so the energy there isn't settled. The hybrid started only from its structures, so a level beside a charge of +1 isn't settled here either.", "With r²SCAN, VASP also relaxed the states that are stable or nearly so in a larger supercell, of 144 atoms whose images lie 12.4 Å apart, and corrected them likewise. That changed their energies by −0.39 eV at +3, −0.19 eV at +2, −0.13 eV at +1, −0.01 eV at 0, +0.06 eV at −1, +0.44 eV at −2 and +0.71 eV at −3. HSE06 wasn't run in that cell, and its energies at those charges are given the same changes. A still larger cell might move a level by up to as much again, either way.", "As the Fermi level rises through the gap, the defect's charge seems to go from +3 to +2, then 0, then −1, then −3. (+3/+2) lies 0.67 eV above the valence-band top and 3.07 eV below the conduction-band bottom. (+2/0) isn't settled, and came out 1.41 eV above the valence-band top and 2.33 eV below the conduction-band bottom. It takes more than one electron at once (negative U), and there the charge +1 lies 0.12 eV higher. (0/−1) lies 1.97 eV above the valence-band top and 1.77 eV below the conduction-band bottom. (−1/−3) lies 3.53 eV above the valence-band top and 0.21 eV below the conduction-band bottom. It takes more than one electron at once (negative U), and there the charge −2 lies 1.17 eV higher.", "Counting from the valence-band top, the study from r²SCAN's energies, in HSE06's gap of 3.71 eV on r²SCAN's structure, has (+3/+2) at 0.45 eV; (+2/0) at 1.40 eV; (0/−1) at 2.03 eV; (−1/−3) at 3.52 eV. Not all of that study's levels are settled.", "At a charge of −3, it has 3 Al at 1.94 Å and 2 Y at 2.51 Å, and 2 N atoms have moved 1.0 Å away from it. At a charge of −1, it has 1 N at 1.54 Å and 1 Al at 1.85 Å. At a charge of 0, with one unpaired electron and 64% of the atoms' spin on one N, it has 1 N at 1.41 Å. At a charge of +2, with one unpaired electron and 61% of the atoms' spin on one N, it has 1 N at 1.18 Å, and one Al atom has moved 0.9 Å away from it. At a charge of +3, it has 2 N at 1.31 Å, and one N atom has moved 1.3 Å towards it.", "At a charge of +1 it can rearrange, but the best such structure that was found misses being stable by 0.12 eV where it comes nearest: it has 1 N at 1.26 Å, and one Al atom has moved 0.9 Å away from it.", "The defect's own relaxation in HSE06 gained 0.07 eV at +3, 0.02 eV at +2, 0.02 eV at +1, 0.03 eV at 0, 0.02 eV at −1, 0.02 eV at −2 and 0.02 eV at −3.", "At a charge of −1 the defect can capture a hole from the valence-band top, which frees 1.97 eV. The atoms then move, by 1.8 amu^½ Å in mass-weighted distance, and give 0.97 eV to phonons, so the emission peaks at 1.00 eV. Of that relaxation, 0.21 eV is the correction for the cell's size, mostly for the ions' polarisation beyond it. The motion and its forces are only those within the cell. By the forces that set off that motion, the phonons' mean energy is 82 meV, and so the Huang–Rhys factor is 12. That makes the band 0.67 eV wide at half its height in the cold, and 0.69 eV at 300 K. The two states' parabolas cross 0.26 eV up, which is the classical barrier to capture without light. Any error in HSE06's gap passes into these energies. Stiff modes rule the phonons' mean energy, so the Huang–Rhys factor is a lower bound. In our one test, HSE06 put the emission of C in GaN 0.6 eV too low.", "That near the conduction-band bottom, and at so high a charge, (−1/−3) may not lie in the gap at all, given the error of the correction for the cell's size.", "HSE06 often makes so wide a gap too narrow, by a few tenths of an eV or, in the widest, by over 2 eV, so levels may lie further from one edge or both than is given, and one just inside the true gap may be missed."]}, "run_times": {"this_property": ["Our DFT code, r²SCAN single point (8 atoms, 96 k-points): 4 s on 4 vCPUs (AMD EPYC).", "Our DFT code, HSE06 single point with band energies (8 atoms, 108 k-points, bands at 3 k-points): 39 s on 16 vCPUs (AMD EPYC).", "Our DFT code, r²SCAN single point with band energies (8 atoms, 225 k-points, bands at 4 k-points): 8 s on 4 vCPUs (AMD EPYC).", "Our DFT code, r²SCAN DFPT Γ-point phonons, permittivity and Born charges with their ground state (8 atoms, 96 k-points, further k-points of its own for the field's response): 10 s on 16 vCPUs (AMD EPYC).", "pydefect, finite-size charge corrections, 91 runs: 1 to 3 s each on 4 vCPUs, summing to 3.4 min.", "Its runs, timed or not, include those on the perfect crystal, and the semilocal search for the defect's structures."]}}